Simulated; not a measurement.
{"formula": "Cs3Ac2NpTe6", "space_group": "C2/m", "property": "refractive index and optical absorption", "method": {"name": "r²SCAN+rVV10 by independent particles, moved to HSE06's gap, without excitons, local fields, phonons or spin–orbit coupling", "program": "dft", "known_error": "We have no test on magnets, and in our tests on 54 other crystals with direct gaps over 1.2 eV, it missed the refractive index measured below the gap by 3% on average."}, "notes": ["In a magnet one shift for all transitions is crude, and those within an ion's own shell, which colour many such crystals, are missing. With Np, spin–orbit coupling could lower the edge by anything from almost nothing to about 1.2 eV, and no value from this spectrum is corrected for that. If p, d or f levels of Np and Te form a band edge, spin–orbit coupling mixes them, which can brighten a weak or forbidden transition, though not one that parity forbids, and can shrink the spread between polarisations. r²SCAN+rVV10 misplaces the f levels of Np, so the transitions from or to them are unreliable.", "Spin–orbit coupling, which is left out, splits a partly filled f shell, and may change the gap and this spectrum markedly.", "The onsets share the error of HSE06's gap. We have no test on such magnets, and in our tests on four magnetic dioxides of actinides HSE06 missed the measured gap by 0.3 eV on average.", "Coordinates of k are in the reciprocal axes of the conventional cell.", "The remaining notes are on the crystal's structure and ground state.", "A partly filled 5f shell has several states in r²SCAN, and a calculation can end in one that is up to 0.1 eV per atom above the lowest, with another gap and another ranking of the magnetic orders.", "The ground state's moments on neptunium are the spins alone, without the orbital moments that spin–orbit coupling brings. The real moments on neptunium, and their order, may be quite different, or they may vanish.", "With moments on an open 5f shell, the gap in r²SCAN+rVV10 was typically one to two thirds of HSE06's in our tests, both without spin–orbit coupling, which may narrow them.", "With spin–orbit coupling a gap in r²SCAN+rVV10 is usually too narrow, so it needn't be nearer the real one than the gap without.", "r²SCAN+rVV10 can choose the wrong magnetic order, or give one to a crystal that really has none."], "caution": "The crystal's structure or ground state is in some doubt; see the notes after the results.", "structure": {"cell": {"a": 8.305, "b": 14.356, "c": 9.294, "beta": 107.25}, "sites": [["Cs", "2a", 0, 0, 0], ["Cs", "4g", 0, 0.3298, 0], ["Ac", "4h", 0, 0.1661, 0.5], ["Np", "2d", 0, 0.5, 0.5], ["Te", "4i", 0.2462, 0, 0.7026], ["Te", "8j", 0.228, 0.3395, 0.7011]], "relaxed_in": "r²SCAN+rVV10", "starting_structure": "a calculated one from the Alexandria database"}, "values": {"refractive_index_at_long_wavelengths": 2.3, "electronic_permittivity": 5.28, "refractive_index_at_589_nm": 2.49, "refractive_index_at_589_nm_by_polarisation": {"nearly perpendicular to the ab plane": 2.37, "along b": 2.51, "at 3° from a": 2.59}, "birefringence_at_long_wavelengths": 0.122, "birefringence_at_589_nm": 0.224, "abbe_number": null, "onset_of_direct_absorption_at_1_per_μm_eV": 2.43, "onset_above_band_gap_eV": 0.42, "onset_of_direct_absorption_at_10_per_μm_eV": 3.38, "direct_absorption_at_589_nm_per_μm": 0, "efficiency_of_an_ideal_solar_cell_0.5_μm_thick_by_direct_absorption_percent": 11.1}, "ground_state": {"method": "r²SCAN+rVV10", "program": "dft", "energy_above_hull_meV_per_atom": null, "magnetic_order": "ferromagnetic", "kind_of_order_is_decided_in_this_method": false}, "notes_on_the_results": {"notes": ["Every transition is moved up by 0.87 eV, which makes the least direct gap 2.37 eV, as in HSE06. The band gap in HSE06 is 2.00 eV, and without phonons nothing is absorbed between the two.", "The transition across r²SCAN+rVV10's least direct gap, at the zone-boundary point k = (0.5, 0.5, −0.5), is weak: its Kane energy 2|p|²/m is 0.19 eV, as a mean over polarisations. The first transition at that point whose mean Kane energy is 1 eV or more lies 1.02 eV higher.", "Some polarisation reaches 1 per μm at 2.40 eV, and at 2.51 eV all of them do, a spread of 0.11 eV. The first polarisation lies at 3° from a and the last perpendicular to the ab plane, 89° apart.", "Up to 9 eV, the mean ε₂, smoothed by 0.1 eV, has peaks of 5.0 at 4.1 eV and 8.4 at 6.4 eV.", "The mean index rises by 0.2322 from 656 to 486 nm, for an Abbe number of 6.4, which doesn't count, since the crystal absorbs at or near those wavelengths.", "Sunlight (AM1.5G) offers 14.5 mA/cm² above the band gap of 2.00 eV, of which a film 500 nm thick on a mirror, with no reflection at its front, absorbs 7.2 by direct transitions. With only the radiative loss of a perfect absorber with that gap, a film's efficiency would be 11.1%. With so indirect a gap a real film also absorbs with a phonon's help, as silicon does, and could be far more efficient.", "The remaining notes are on the crystal's structure and ground state.", "The magnetic order is undecided, since the lowest states are too close to rank with confidence. The spins lie 8.3 Å or more apart and hardly couple, so they would be paramagnetic at all but the lowest temperatures.", "The gap depends on the order: in r²SCAN+rVV10 and on the same k-points, another state, with opposed spins and no net moment, has a gap that is 0.12 eV wider.", "A run with spin–orbit coupling can settle in several states, so it was started both afresh and from the saved density of a run without the coupling. The start from the density gives the values with the coupling, since it ended 189 meV per Np atom below the fresh start, which had a gap of 0.80 eV. These starts can't rule out a still lower state. Each run that read the density was on the DFT code, and its time includes a repeat of the run that saved it."]}, "run_times": {"this_property": ["HSE06 single point with band energies, 2 runs (12 atoms, 8 k-points, bands at 5 k-points, spin-polarised): 7.0 to 11 min each on 32 vCPUs (Intel Xeon).", "PBEsol+U single point, 2 runs (12 atoms, 5 k-points, spin-polarised): 27 s to 3.2 min each on 4 vCPUs (Intel Xeon).", "PBEsol+U search for the lowest filling of the orbitals (12 atoms, 5 k-points, spin-polarised, light settings): 2.6 min on 4 vCPUs (Intel Xeon).", "r²SCAN+rVV10 single point with independent-particle optics, 2 runs (12 atoms, 96 k-points, spin-polarised): 7.0 min (1 k-point for the optics, 64 empty bands) and 24 min (123 empty bands, k·p interpolation between the k-points) on 16 vCPUs (Intel Xeon).", "Together these used 18 vCPU-hours."]}}